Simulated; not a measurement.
{"series": "Competing phases: rutile TiO₂ with 1 B for Ti in 8 formula units, made neutral, in the lowest arrangement found, stress-free", "what_changes": "what makes it neutral", "about": "These values are gathered from the members' own records, and the series may have further members that aren't given here. A pair of members is compared in the methods that have both. The methods disagree on it if two put it in opposite orders, each by more than any stated margin, and it's otherwise too close to tell if one is within that margin. Signs are counted likewise. A percentage is null where the mean size is within the margin. Agreement between methods doesn't show that they're right.", "quantities": [{"quantity": "the anatase phase's energy over the rutile one's, in meV per formula unit", "methods_and_checks": ["DFT in VASP at 0 K, in small ordered cells, from structures that the learned potential PET-MAD proposed. Each functional has its own relaxations, but for HSE06, which is on the r²SCAN+rVV10 structures. Of the checks against measurements that bear on such cells, r²SCAN+rVV10 passed none and missed 1, as the members' records say. A doped cell is one arrangement in one shape of cell, either of which can decide the sign of a change. Every method here puts undoped anatase, brookite and α-PbO₂-type TiO₂ below rutile, though all three are measured to lie above it."], "members": [{"member": "1 F for O", "r²SCAN+rVV10": 44.7, "PBEsol": -5.7, "LDA": 22.8, "HSE06": -27.5}, {"member": "1 Ta for Ti", "r²SCAN+rVV10": 35.5, "PBEsol": -13.4, "LDA": 14.7, "HSE06": -37.1}, {"member": "1 interstitial H", "r²SCAN+rVV10": 38.0, "PBEsol": -13.5, "LDA": 11.6, "HSE06": -33.8}], "agreement": {"margin": 1.5, "all methods": {"on_each_member's_sign": {"agree": 0, "disagree": 3}, "on_each_pair's_order": {"agree": 2, "disagree": 1}}, "PBEsol against r²SCAN+rVV10": {"on_each_member's_sign": {"agree": 0, "disagree": 3}, "on_each_pair's_order": {"agree": 2, "disagree": 0, "too_close_to_tell": 1}, "mean_difference": -50.3, "mean_absolute_difference_as_percent_of_the_mean_size": 127.6, "mean_absolute_difference_in_changes_between_members_as_percent_of_their_mean_size": 28.3}, "LDA against r²SCAN+rVV10": {"on_each_member's_sign": {"agree": 3, "disagree": 0}, "on_each_pair's_order": {"agree": 2, "disagree": 1}, "mean_difference": -23.0, "mean_absolute_difference_as_percent_of_the_mean_size": 58.5, "mean_absolute_difference_in_changes_between_members_as_percent_of_their_mean_size": 60.9}, "HSE06 against r²SCAN+rVV10": {"on_each_member's_sign": {"agree": 0, "disagree": 3}, "on_each_pair's_order": {"agree": 3, "disagree": 0}, "mean_difference": -72.2, "mean_absolute_difference_as_percent_of_the_mean_size": 183.2, "mean_absolute_difference_in_changes_between_members_as_percent_of_their_mean_size": 8.7}}}, {"quantity": "the α-PbO₂-type phase's energy over the rutile one's, in meV per formula unit", "methods_and_checks": ["DFT in VASP at 0 K, in small ordered cells, from structures that the learned potential PET-MAD proposed. Each functional has its own relaxations, but for HSE06, which is on the r²SCAN+rVV10 structures. Of the checks against measurements that bear on such cells, r²SCAN+rVV10 passed none and missed 1, as the members' records say. A doped cell is one arrangement in one shape of cell, either of which can decide the sign of a change. Every method here puts undoped anatase, brookite and α-PbO₂-type TiO₂ below rutile, though all three are measured to lie above it."], "members": [{"member": "1 F for O", "r²SCAN+rVV10": 4.0, "PBEsol": 9.8, "LDA": 2.9, "HSE06": 22.8}, {"member": "1 Ta for Ti", "r²SCAN+rVV10": 1.3, "PBEsol": 5.5, "LDA": -1.7, "HSE06": 18.5}], "agreement": {"margin": 1.5, "all methods": {"on_each_member's_sign": {"agree": 1, "disagree": 1}, "on_each_pair's_order": {"agree": 1, "disagree": 0}}, "PBEsol against r²SCAN+rVV10": {"on_each_member's_sign": {"agree": 1, "disagree": 0, "too_close_to_tell": 1}, "on_each_pair's_order": {"agree": 1, "disagree": 0}, "mean_difference": 5.0, "mean_absolute_difference_as_percent_of_the_mean_size": 188.7, "mean_absolute_difference_in_changes_between_members_as_percent_of_their_mean_size": 59.3}, "LDA against r²SCAN+rVV10": {"on_each_member's_sign": {"agree": 1, "disagree": 0, "too_close_to_tell": 1}, "on_each_pair's_order": {"agree": 1, "disagree": 0}, "mean_difference": -2.05, "mean_absolute_difference_as_percent_of_the_mean_size": 77.4, "mean_absolute_difference_in_changes_between_members_as_percent_of_their_mean_size": 70.4}, "HSE06 against r²SCAN+rVV10": {"on_each_member's_sign": {"agree": 1, "disagree": 0, "too_close_to_tell": 1}, "on_each_pair's_order": {"agree": 1, "disagree": 0}, "mean_difference": 18.0, "mean_absolute_difference_as_percent_of_the_mean_size": 679.2, "mean_absolute_difference_in_changes_between_members_as_percent_of_their_mean_size": 59.3}}}]}